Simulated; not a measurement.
{"formula": "AcMgHgH", "space_group": "P4/nmm", "property": "optical response and colour of a metal", "method": {"name": "r²SCAN", "program": "dft", "known_error": "In our tests on 21 metals, its reflectance near 633 nm missed the measured one by 4 percentage points in the median, but by 19 to 28 in copper, TiN and AuAl₂, and in an earlier test by 38 in VN."}, "notes": ["The spectrum is that of independent particles, without local fields or spin–orbit coupling. The free electrons' damping isn't calculated, but taken as 0.1 eV. The transitions between bands are smeared by 0.1 eV, and their lifetimes, which would smooth peaks and dips, are left out.", "A reflectance is a flat surface's at normal incidence, and the colour is that of its mirror reflection in daylight. They and ε are means over polarisations. The film is free-standing and has that mean ε, and the sunlight is AM1.5G. The sphere is far smaller than the wavelength, and a value for a range is a mean over photon energy.", "The lowest plasmon is taken as the first energy at which ε₁ rises through zero with an ε₂ under 2, or under 5 if that zero is sharp. The strongest peak of energy loss can lie far higher. Over 8 eV ε₁ often grazes zero, so the plasmon can be many eV wide, and another zero could have counted. Its energy hasn't been tested against measurement."], "values": {"unscreened_plasma_energy_of_free_electrons_eV": 4.73, "least_unscreened_plasma_energy_over_polarisations_eV": 3.09, "polarisation_of_plasmon_and_onset": "across c", "lowest_plasmon_eV": 8.94, "interband_onset_eV": null, "reflectance_percent": {"450 nm": 59, "550 nm": 50, "633 nm": 47, "650 nm": 45}, "permittivity_at_633_nm": {"ε1": 6.9, "ε2": 18}, "interband_ε2": {"0.5 eV": 32, "0.75 eV": 26, "1 eV": 19, "1.25 eV": 9.2, "1.5 eV": 4.6, "2 eV": 18, "3 eV": 10, "5 eV": 3.1}, "colour_CIELAB": {"L*": 76, "a*": 2, "b*": -9, "C*": 9}, "sunlight_absorbed_by_an_opaque_piece_percent": 41, "daylight_through_a_10_nm_film_percent": 24, "width_of_hyperbolic_range_eV": 0.0, "absorption_of_a_small_sphere_in_water_um2_per_um3": {"400 to 700 nm": 15, "700 to 1350 nm": 11}, "mean_interband_ε2_from_800_to_2500_nm": 18}, "structure": {"origin_choice": 2, "cell": {"a": 4.46, "c": 9.102}, "sites": [["Ac", "2c", 0.25, 0.25, 0.3549], ["Mg", "2a", 0.75, 0.25, 0], ["Hg", "2c", 0.25, 0.25, 0.7946], ["H", "2b", 0.75, 0.25, 0.5]], "relaxed_in": "r²SCAN", "starting_structure": "a calculated one from the Alexandria database"}, "ground_state": {"method": "r²SCAN", "program": "dft", "energy_above_hull_meV_per_atom": 0, "magnetic_order": "none"}, "notes_on_the_results": {"notes": ["The free electrons' plasma energy is 4.73 eV (5.4 across c and 3.1 along c). The plasmon is given for light polarised across c, where the crystal conducts best. That polarisation's ε₁ first rises through zero at 1.58 eV, but with an ε₂ of 5.2 that is too damped to count as a plasmon. The lowest zero that is sharp, or has little loss, is the plasmon at 8.94 eV. By axis, the lowest plasmons are: none under 8 eV (a zero at 1.58 eV is too damped) across c and 7.09 eV (a zero at 0.64 eV is too damped) along c.", "Up to 8 eV, the mean ε₂ of the transitions between bands has a local peak of 18 at 2.1 eV. For light polarised across c, the ε₂ of the transitions between bands is already over 1 at 0.3 eV, the lowest energy that is looked at, so no onset is given. A clear window, in which it stays under 1 just above the plasmon, is looked for only where the plasmon lies under 5 eV.", "At 633 nm, depending on the polarisation, it reflects 44% across c and 53% along c, a contrast of 10 points by the unrounded values.", "Between 0.5 and 5 eV, a small sphere of it in water absorbs with its most prominent peak at 4.68 eV, where its cross-section for each volume is 120 μm² per μm³ and ε is −2.7 + 2.7i for the polarisation that absorbs most. The sphere's plasmon needs ε₁ near −3.5 and a small ε₂.", "From 5.61 eV to 6.31 eV, ε₁ is negative for one polarisation and positive for another, and that is the widest of several such stretches. But to count as hyperbolic it has to be larger in size than ε₂ in both, and no such range is 0.05 eV wide. Within that stretch it comes nearest at 6.16 eV, where ε is 0.62 + 3.9i across c and −1.2 + 2.6i along c."]}, "run_times": {"this_property": ["r²SCAN single point with independent-particle optics (8 atoms, 384 k-points, 76 empty bands, k·p interpolation between the k-points): 40 min on 4 vCPUs (Intel Xeon)."]}}